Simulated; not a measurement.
{"what": "Modifying a surface, as before an etch: added HF, on Ge(111), with one H on each top Ge atom", "coverage": "3 HF molecules in the cell, which is 2.4 per nm², or 1/3 for each (1×1) cell of the unreconstructed face", "series": "The coverage changes, through 1, 2, 3, 4 and 6 in the cell.", "method": "Plane-wave PAW DFT in our DFT code, with a smooth cutoff centred on 570 eV, a Γ-centred 3×3 mesh, a dipole correction, and Gaussian smearing of 0.02 eV, extrapolated to zero. Slabs and gases were relaxed in r²SCAN+rVV10. RPBE, rev-vdW-DF2 and HSE06 are single points on the r²SCAN+rVV10 structures and lattice, and of those only rev-vdW-DF2 has dispersion. The cell keeps the untreated lattice, so a modified layer can be strained. Energies have no zero-point, thermal or spin–orbit terms, and none is a barrier. Each slab's energy had a search for lower electronic states, spin-polarised ones included (a lighter one in HSE06). Each gas is the lowest of a few shapes, in each functional's own lowest spin, which needn't be the measured ground state.", "starting_surface": "Ge₅₄H₁₈, over 124.7 Å². The slab was cut from the bulk crystal, with 3 bilayers and an H-capped back. The lowest bilayer and its H are held.", "search": "Basin hopping with short anneals, on the learned potentials PET-MAD-XS and PET-MAD-S (1.6), which have no spin, tried 7,868 structures, with the added atoms on the surface, in its bonds and beneath it. From the lowest, 400 more were tried on another learned potential. In at least one round the lowest there didn't count, as part of its layer had come off or stood too high. The lowest structures on like materials, at a neighbouring coverage (after a further search), with other added elements and at a lower coverage (with whole molecules added) were also tried here, first on a learned potential. The structure shown was missed by this coverage's own search, and found by a further search from a neighbouring coverage's lowest. The surface's own atoms could move, but none was added or lost. A structure didn't count if a molecule had come off (but for a hydride that hydrogen bonds hold), if two like added atoms had bonded, if one lay among the held atoms, or if it stood over 6 Å above the starting top. DFT calculated 24 of them and relaxed 22, with PET-MAD-S choosing the optimiser's steps. The lowest in this cell needn't be the real surface's form, nor one that it can reach.", "known_errors": "This kind's check against measurements passed for structures, and missed for energies and levels. In r²SCAN+rVV10, 25 bond lengths of adatoms on metals, Si and Ge were off by a mean 1.3% (0.03 Å), and the commonest site was right in all 30 layers, though for I on Ni(100) the lowest structure was a rebuilt one, and not the measured overlayer. It overbound H, O, Cl and I on metals by a mean 12% of the bond to the free atom (0.41 eV in 14 cases, against a mark of 8%), and by 28% in the four with a halogen. On those 14, rev-vdW-DF2 erred by 12% and RPBE by 5%. They take the lowest calculated coverage, which can be below the measured one. In r²SCAN+rVV10, eight changes of a work function, ionisation energy or electron affinity were off by a mean 38% (0.51 eV, against a mark of 25%), and 11 of 12 measured signs were right. The largest error was 87% (2.6 eV), for O on diamond, where the search found a rebuilt layer that the real surface needn't have. No binding energy was checked on a semiconductor. Against nine measured enthalpies of reactions among main-group gases, the bare electronic energies were off by a mean 2% (0.16 eV) in r²SCAN+rVV10, 8% in RPBE, 5% in rev-vdW-DF2 and 2% in HSE06. Against four of tungsten's fluorides, which also lack spin–orbit coupling, r²SCAN+rVV10 overbound by a mean 7% (0.9 eV). Removal energies haven't been checked against measurements, and aren't etch rates. They can jump by several eV between coverages, with how well the hole heals. Of about 1,600 whose remaining atoms another calculation also reached, a fifth were over 10% lower with the rest in its lowest known form. RPBE's removal energies can be far below the others'. In one test each on Si, TiN and HfO₂, relaxing the slabs in RPBE at its own volume raised them by 1, 5 and 19% (up to 0.65 eV), which closed under a fifth of that difference. A second search, twice as hard and from another seed, ended over 0.05 eV a cell above or below the first in 3 of 78 plain overlayers, and in 33 of 76 rebuilt layers. Those 33 differed by a median 3% of the mean reaction energy (0.04 eV), and four by over 10%. On the same structures and one k-point, VASP differed from our DFT code by a mean 0.7% in both 173 reaction energies (0.01 eV) and 100 removal energies (0.03 eV). Lower structures can still have been missed. A rebuilt layer's shift of levels depends on the structure that its search ended in, which all the methods share. In 76 such layers a second search moved it by a mean 22% (0.24 eV) in r²SCAN+rVV10, and by up to 2 eV, with a change of sign. It moved 78 plain overlayers' shifts by a mean 4%, and seven of those by 0.05 to 0.5 eV.", "lowest_structure_in_r²SCAN+rVV10": "Back bonds broken in the cell: 1. Added atoms that lie beneath a neighbour, other than H on N, O or a halogen: 0. Atoms other than H, N, O, S and halogens that lie over 1.2 Å from the starting places that they best match: 1 Ge (up to 1.2 Å). Still whole: 2 of the 3 HF. A whole HF that only dispersion holds didn't count, and might be lower.", "reaction_energies_eV (negative is downhill)": [{"reaction": "HF(g) → HF(surface, split or whole)", "mean_from_the_starting_surface": {"r²SCAN+rVV10": -0.25, "RPBE": -0.02, "rev-vdW-DF2": -0.22, "HSE06": -0.09}, "methods_on_its_sign": "too near zero to tell", "mean_from_2_to_3_in_the_cell": {"r²SCAN+rVV10": -0.48, "RPBE": -0.3, "rev-vdW-DF2": -0.47, "HSE06": -0.39}}], "taking_off_an_atom": {"about": "The energy to take one atom of the surface into the gas, alone or with ligands from within 5 Å. PET-MAD-S ranked up to 12 unlike atoms that have enough within that reach, mostly with only their own and the nearest others, and DFT relaxed what the easiest of those left behind. That had no further search, so each value is an upper bound on its reaction's energy in this cell. A lone atom was taken from a modified site. Bonds and moves are net changes, since a like atom can drop into the hole. Only these products were tried.", "from_the_starting_surface": [{"leaves_as": "GeH(g)", "its_unpaired_electrons_in_r²SCAN+rVV10": 1, "energy_eV": {"r²SCAN+rVV10": 5.63, "RPBE": 4.2, "rev-vdW-DF2": 4.74, "HSE06": 5.51}, "methods_on_the_sign": "they agree", "bonds_cut": {"Ge–Ge": 3}, "its_ligands": "It had 1 of its 1 ligand already.", "atoms_tried": 2, "largest_move_of_the_rest_Å": 0.19, "doubts": ["Some of these results are doubtful; see the notes after them."], "notes_on_the_results": {"doubts": ["It has little or no gap in r²SCAN+rVV10, and the mesh was chosen for a slab with one."]}}], "gave_no_value": ["GeF", "GeF₂"]}, "the_modified_layer": {"about": "All in r²SCAN+rVV10, as means over each group. For the surface's own atoms, two numbers are the values before and after the modification. Bonds are judged by distance. A back bond joins two of the starting surface's atoms, other than H and terminal groups, and counts as broken once it's 25% longer or another atom has gone into it. ICOHP (more negative for a stronger covalent bond, and not a bond energy) and the bond order ICOBI come from our DFT code's own, still provisional projection, and compare only between bonds of the same elements. Bader's charges are left out where their basins are in doubt. Löwdin's depend on the projection, and show only trends.", "added_atoms": [{"atoms": "2 F, bonded to 1 H", "height_over_those_Å": 0.05, "Bader_charge_e": -0.78, "Löwdin_charge_e": -0.48, "F–H": {"length_Å": 0.956, "ICOHP_eV": -8.95, "ICOBI": 0.62}}, {"atoms": "1 F, bonded to 1 Ge", "height_over_those_Å": 1.86, "Bader_charge_e": -0.75, "Löwdin_charge_e": -0.48, "F–Ge": {"length_Å": 1.856, "ICOHP_eV": -5.28, "ICOBI": 0.52}}, {"atoms": "2 H, bonded to 1 F", "height_over_those_Å": -0.05, "Bader_charge_e": 0.75, "Löwdin_charge_e": 0.48, "H–F": {"length_Å": 0.956, "ICOHP_eV": -8.95, "ICOBI": 0.62}}, {"atoms": "1 H, bonded to 1 Ge", "height_over_those_Å": 1.56, "Bader_charge_e": -0.36, "Löwdin_charge_e": -0.08, "H–Ge": {"length_Å": 1.559, "ICOHP_eV": -5.75, "ICOBI": 0.83}}], "lowest_and_highest_added_atom_over_the_starting_top_Å": [-3.32, 1.73], "mean_distance_to_the_nearest_like_added_atom_Å": {"H": 3.13, "F": 2.47}, "the_surface's_atoms": [{"atoms": "1 Ge, bonded to 1 F of the added atoms", "rise_Å": 1.24, "Bader_charge_e": [0.0, 0.56], "change_of_Löwdin_charge_e": 0.46, "back_bonds_an_atom": {"before": 4.0, "kept": 3.0, "broken": 1.0}, "kept_back_bonds": {"to": "Ge", "length_Å": [2.438, 2.465], "ICOHP_eV": [-5.29, -5.3], "ICOBI": [0.904, 0.877]}}, {"atoms": "1 Ge, bonded to 1 H of the added atoms", "rise_Å": -0.11, "Bader_charge_e": [0.0, 0.28], "change_of_Löwdin_charge_e": 0.09, "back_bonds_an_atom": {"before": 4.0, "kept": 3.0, "broken": 1.0}, "kept_back_bonds": {"to": "Ge", "length_Å": [2.449, 2.439], "ICOHP_eV": [-5.25, -5.32], "ICOBI": [0.889, 0.902]}}], "broken_back_bonds_in_the_cell": 1, "held_by_hydrogen_bonds_alone": {"HF": 2}}, "levels_eV": {"about": "The edges are the highest filled and lowest empty levels on the mesh, from the vacuum over the top face. The whole slab's are often states of its untreated back, so the upper half's take only levels with a third or more of their weight above about the starting slab's middle, and can jump by 1 eV or more as a level crosses that share. They are a thin slab's, which may be surface states, and aren't the bulk's ionisation energy or electron affinity.", "edges": {"r²SCAN+rVV10": {"before": {"whole_slab": [-4.54, -3.73], "upper_half": [-4.54, -3.73]}, "after": {"whole_slab": [-5.29, -4.45], "upper_half": [-5.29, -4.45]}}, "HSE06": {"before": {"whole_slab": [-4.7, -3.52], "upper_half": [-4.7, -3.52]}, "after": {"whole_slab": [-5.47, -4.26], "upper_half": [-5.47, -4.26]}}}, "rise_of_the_vacuum_level_over_the_held_atoms'_potential": {"r²SCAN+rVV10": 0.74, "RPBE": 0.72, "rev-vdW-DF2": 0.72, "HSE06": 0.76}}, "other_structures": {"others_that_r²SCAN+rVV10_relaxed_to_within_0.01_to_0.2_eV_a_cell": 1, "some_with_other_sites_or_bonds (which needn't be the next lowest)": [{"r²SCAN+rVV10_energy_above_this_one_eV_a_cell": 0.35, "added_atoms": "3 F bonded to 1 Ge; 3 H bonded to 1 Ge. Broken bonds of the surface's own: 3."}, {"r²SCAN+rVV10_energy_above_this_one_eV_a_cell": 0.56, "added_atoms": "3 F bonded to 1 Ge; 3 H bonded to 1 Ge. Broken bonds of the surface's own: 4. New ones: 1."}]}, "structure": {"about": "Relaxed in r²SCAN+rVV10, in Cartesian Å, and without its 27 deepest atoms.", "cell": [[12.0, 0.0, 0.0], [-6.0, 10.392, 0.0], [0.0, 0.0, 30.0]], "added": ["F -2.02 5.85 14.10", "H -0.73 4.92 13.88", "H -2.00 6.76 13.78", "F 0.00 4.36 13.65", "F -2.00 8.08 13.14", "H -2.00 8.09 9.06"], "others": ["H 0.54 6.70 12.50", "H 4.00 0.60 12.50", "H 7.48 6.63 12.49", "H 9.92 3.41 12.40", "H 2.06 3.43 12.39", "H 12.00 0.00 12.38", "H 2.00 10.38 12.38", "H 6.01 3.46 12.36", "H 3.99 6.95 12.36", "Ge -2.00 8.09 11.29", "Ge 0.13 6.87 11.03", "Ge 4.00 0.14 11.03", "Ge 7.88 6.86 11.02", "Ge 9.98 3.45 10.86", "Ge 2.01 3.46 10.86", "Ge 12.00 0.01 10.84", "Ge 8.01 0.00 10.84", "Ge 6.00 3.47 10.82", "Ge 4.00 6.93 10.82", "Ge -0.01 4.61 10.11", "Ge 6.00 1.15 10.06", "Ge 2.00 1.15 10.06", "Ge 6.01 8.09 10.05", "Ge 4.00 4.62 10.05", "Ge 10.00 1.16 10.05", "Ge 8.01 4.62 10.05", "Ge 1.99 8.09 10.04", "Ge 0.00 4.62 7.66", "Ge 2.00 1.16 7.62", "Ge 5.99 1.16 7.62", "Ge 4.00 4.62 7.62", "Ge 6.00 8.08 7.62", "Ge 8.00 4.62 7.61", "Ge 10.00 1.15 7.61", "Ge 2.00 8.08 7.61", "Ge -2.00 8.08 7.50", "Ge 0.00 2.32 6.80", "Ge 8.00 2.31 6.80", "Ge 2.00 5.77 6.80", "Ge 4.00 9.24 6.80", "Ge 4.00 2.31 6.79", "Ge 6.00 5.77 6.79", "Ge -1.99 5.75 6.79", "Ge -4.02 9.25 6.79", "Ge 0.02 9.25 6.79"]}, "run_times": ["r²SCAN+rVV10 relaxation of the starting surface in our DFT code, with other functionals' single points (72 atoms): 608 s on 16 vCPUs (AMD EPYC).", "r²SCAN+rVV10 relaxations of a gas in our DFT code, with other functionals' single points, 2 runs (2 atoms): 582 to 1,851 s each on 8 vCPUs (AMD EPYC).", "relaxations with the treatment undone, on the learned potential PET-MAD-S (1.6): 28 s on 16 vCPUs (Intel Xeon 6975P-C).", "r²SCAN+rVV10 relaxations of the surfaces that products leave behind, in our DFT code, with other functionals' single points, 2 runs (70 to 76 atoms): 3,005 to 4,662 s each on 16 vCPUs (AMD EPYC, AMD EPYC 9755).", "HSE06 single points in our DFT code, from r²SCAN+rVV10's states (70 atoms): 98 s on one H200.", "a look for atoms to remove, on the learned potential PET-MAD-S (1.6), 2 runs: 20 to 53 s each on 16 vCPUs (AMD EPYC 9755, Intel Xeon).", "basin hopping on the learned potentials PET-MAD-XS and PET-MAD-S (1.6), 6 runs (78 atoms): 923 to 1,495 s each on 16 vCPUs (AMD EPYC, Intel Xeon).", "random changes to structures, with no calculation, 2 runs: 7 to 9 s each on 4 vCPUs (Intel Xeon).", "relaxations with a learned potential, and not DFT, 8 runs (78 atoms): 1 to 37 s each on one shared H100.", "r²SCAN+rVV10 relaxations of a coverage's candidates in our DFT code, with other functionals' single points, 5 runs (78 atoms): 931 to 4,787 s each on 16 vCPUs (AMD EPYC, AMD EPYC 9755, Intel Xeon, Intel Xeon 6975P-C).", "HSE06 single points in our DFT code, from r²SCAN+rVV10's states (78 atoms): 58 s on one H100."]}